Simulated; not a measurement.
{"formula": "EuMoO4Cl", "space_group": "P-1", "property": "magnetic ground state among collinear orders", "method": {"name": "r²SCAN", "program": "dft", "known_error": "On compounds whose moments are Eu's in our tests, it told rightly whether a magnet has a net moment or is an antiferromagnet in 40 of 65, gave a net moment to 25 of the 51 antiferromagnets, and gave moments to all 6 that have no magnetic order. Its competing phases and elements may have used any of our builds. Put on one zero, their energies agreed within 0.13 meV per atom in nine of ten, but about one magnetic run in fifty ended in another state."}, "notes": ["The moments are spins alone, and a site's is that within a sphere whose radius is about 0.4 of its atom's shortest bond.", "r²SCAN puts Eu's filled 4f levels too high, which narrows the gap of a compound of divalent Eu or closes it, and its volume can be 5% too small. It also binds trivalent Eu too weakly, by about 0.6 eV for each Eu atom beyond its usual error, in our test against measurement.", "Beside the open 4f shell of trivalent Ce, Eu or Yb, the gap in r²SCAN usually opens at the 4f levels, and was 4 to 8 times too narrow in our tests on five oxides."], "caution": "Some of these results are doubtful; see the notes after them.", "values": {"magnetic_order": "ferromagnetic", "kind_of_order_is_decided_in_this_method": false, "net_moment_μB_per_formula_unit": 6.0, "magnetisation_T": 0.55, "site_moments_μB": {"Eu": 6.0, "Cl": -0.11}, "list_of_orders": [{"order": "spins opposed in half of the Eu–Eu pairs at 4.14 Å, half at 6.34 Å and none at 6.56 Å", "energy_meV_per_magnetic_atom": -1.3}, {"order": "spins opposed in half of the Eu–Eu pairs at 4.14 Å, half at 6.34 Å and all at 6.56 Å", "energy_meV_per_magnetic_atom": -1.2}, {"order": "spins opposed in none of the Eu–Eu pairs at 4.14 Å, all at 6.34 Å and all at 6.56 Å", "energy_meV_per_magnetic_atom": -0.1}, {"order": "parallel spins", "energy_meV_per_magnetic_atom": 0}, {"order": "spins opposed in all of the Eu–Eu pairs at 4.14 Å, none at 6.34 Å and all at 6.56 Å", "energy_meV_per_magnetic_atom": 0.7}]}, "structure": {"cell": {"a": 6.309, "b": 6.467, "c": 6.926, "alpha": 75.81, "beta": 76.96, "gamma": 70.75}, "sites": [["Eu", "2i", 0.2285, 0.2211, 0.3782], ["Mo", "2i", 0.3692, 0.3586, 0.7641], ["O", "2i", 0.1134, 0.4937, 0.662], ["O", "2i", 0.3137, 0.2834, 0.0263], ["O", "2i", 0.4516, 0.4695, 0.3013], ["O", "2i", 0.4856, 0.1186, 0.6466], ["Cl", "2i", 0.0004, 0.9763, 0.2673]], "relaxed_in": "r²SCAN", "starting_structure": "a calculated one from the Materials Project"}, "ground_state": {"method": "r²SCAN", "program": "dft", "energy_above_hull_meV_per_atom": 0}, "notes_on_the_results": {"notes": ["By their coarse meshes of k-points, the list's energies can be several meV off.", "The crystal's relaxation began in space group C2/m with 14 atoms in the primitive cell, and didn't keep that symmetry.", "Its Eu has a moment of about 6 μB, which marks it as trivalent, or nearly so. The real trivalent ion has no moment in its ground state, since its orbital moment, which is left out here, cancels its spin. r²SCAN also puts its one empty majority-spin 4f level at or just above the Fermi level, which closes any real gap or makes it far too narrow.", "The magnetic order is undecided, since the lowest states are too close to rank with confidence. One of them has opposed spins and no net moment, and the values are for another.", "This is the lowest state found from 13 collinear starts. The list's distances and energies, per Eu, are from rougher runs with fewer k-points, on the structure to which parallel spins first relaxed. With the two compared states relaxed and with the full k-points, the best other state lies 0.3 meV per Eu higher. The gap depends on the order: in r²SCAN and on the same k-points, another state, with opposed spins and no net moment, has a gap that is 0.07 eV wider. The list leaves out further states, from +1.1 up.", "Parallel spins gain 7.8 meV per Eu by a distortion that changes the crystal's symmetry, to which an opposed order led, and the comparison allows for that. Much of that gain may come from another filling of the f orbitals, and not from the atoms' moves."]}}